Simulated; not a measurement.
{"formula": "PtSO4", "space_group": "Ibam", "property": "effective masses", "method": {"name": "r²SCAN+rVV10 without spin–orbit coupling or phonons, as the bare bands' conductivity masses, averaged over each edge's carriers at 300 K", "program": "The DFT code and BoltzTraP2 26.3.1", "known_error": "We have no test on the edges of a gap that may lie between d levels, whose masses depend strongly on the functional."}, "notes": ["The layers lie in the ac plane.", "A carrier's mass is the harmonic mean over directions.", "The distance to the next band is the least at one k-point, among the states within 0.1 eV of the edge.", "Spin–orbit coupling on its heavy atoms can change the masses markedly.", "Coordinates of k are in the reciprocal axes of the conventional cell.", "The remaining notes are on the crystal's structure and ground state.", "In our tests on compounds of Rh, Ir, Pd, Pt or Au with oxygen or a halogen, the gap in r²SCAN+rVV10 was typically 30 to 50% narrower than HSE06's, which may itself be too wide."], "caution": "Some of these results are doubtful; see the notes after them.", "structure": {"cell": {"a": 4.067, "b": 8.272, "c": 8.808}, "sites": [["Pt", "4c", 0, 0, 0], ["S", "4b", 0.5, 0, 0.25], ["O", "16k", 0.2057, 0.3904, 0.155]], "relaxed_in": "r²SCAN+rVV10", "starting_structure": "a calculated one from the Open Quantum Materials Database"}, "values": {"electron_mass_mₑ": 0.65, "electron_masses_by_direction_mₑ": {"along c": 0.41, "along a": 0.47, "along b": 35}, "electron_mass_within_layers_mₑ": 0.44, "electron_density_of_states_mass_mₑ": 1.6, "effective_density_of_conduction_states_at_300_K_per_cm3": 5.3e+19, "conduction_bottom_at": "Γ", "distance_to_the_next_conduction_band_eV": 1.75, "hole_mass_mₑ": 2.5, "hole_masses_by_direction_mₑ": {"along a": 1.6, "along c": 3.0, "along b": 4.3}, "hole_mass_within_layers_mₑ": 2.1, "hole_density_of_states_mass_mₑ": 4.2, "effective_density_of_valence_states_at_300_K_per_cm3": 2.2e+20, "valence_top_at": "zone-boundary point k = (0.5, 0.5, 0)", "distance_to_the_next_valence_band_eV": 0.08}, "ground_state": {"method": "r²SCAN+rVV10", "program": "dft", "energy_above_hull_meV_per_atom": 13, "magnetic_order": "none"}, "notes_on_the_results": {"notes": ["The gap of these bands, 1.64 eV, is well under HSE06's with spin–orbit coupling, 3.09, so their edges may be other states than the real ones, or have other shapes.", "The remaining notes are on the crystal's structure and ground state.", "The crystal lies 13 meV per atom above another structure of this formula, one from OQMD in space group P4_2/m."]}, "run_times": {"this_property": ["r²SCAN+rVV10 single point with band energies (12 atoms, 81 k-points, bands at 72 k-points): 12 s on 4 vCPUs (AMD EPYC).", "r²SCAN+rVV10 single point with band energies, 5 runs (12 atoms, 81 k-points): from 7 s (bands at 103 k-points) to 12 s (bands at 251 k-points) on 16 vCPUs (AMD EPYC), summing to 48 s.", "BoltzTraP2, band interpolation and Boltzmann transport (12 atoms, 4 bands, 676 irreducible k-points): 36 s on 4 vCPUs (AMD EPYC).", "Together these used 16 vCPU-minutes."]}}